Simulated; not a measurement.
{"formula": "Ba3Dy2P4S16", "space_group": "Pbcn", "property": "the gap and the moments in a hybrid functional", "method": {"name": "a hybrid functional, starting from the crystal as relaxed in r²SCAN", "program": "dft", "settings": {"hybrid": "PBE0"}, "run_in": "PBE0", "as_run": ["The DFT code calculated the crystal as relaxed in r²SCAN, with no atom moved, in PBE0, which has 25% exact exchange at every range, with the rest of exchange and correlation from PBE."], "in_general": "Bands and any moments are made self-consistent in the hybrid from the ground state's magnetic order, with atoms held and without spin–orbit coupling. The less a crystal screens, the more exact exchange it needs. In our tests against 125 nonmagnetic solids' measured gaps, HSE06 was mostly nearer where PBE0 gave under 5 eV, which averaged 0.5 too wide. PBE0 was nearer above. Beyond 6.5 eV both fell short. The DFT code gives the levels and the moments, and our own scripts find the band edges among them.", "caveats": ["The 4f electrons of Dy are held in the core, so these bands lack their levels, some of which may really lie inside a gap.", "Our PAW files hold the 4f electrons of Dy in the core, as those of a trivalent ion, so its 4f moments and levels are left out unless a method treats that shell by name."]}, "notes": ["The DFT code calculated the crystal as relaxed in r²SCAN, with no atom moved, in PBE0, which has 25% exact exchange at every range, with the rest of exchange and correlation from PBE.", "The 4f electrons of Dy are held in the core, so these bands lack their levels, some of which may really lie inside a gap."], "structure": {"cell": {"a": 19.276, "b": 10.348, "c": 12.7}, "sites": [["Ba", "4c", 0, 0.117, 0.25], ["Ba", "8d", 0.2271, 0.2106, 0.6083], ["Dy", "8d", 0.0733, 0.372, 0.8875], ["P", "8d", 0.1025, 0.4954, 0.1399], ["P", "8d", 0.131, 0.0632, 0.9515], ["S", "8d", 0.0166, 0.388, 0.0992], ["S", "8d", 0.0322, 0.1201, 0.9149], ["S", "8d", 0.0685, 0.3206, 0.6696], ["S", "8d", 0.1469, 0.07, 0.1121], ["S", "8d", 0.15, 0.1145, 0.3941], ["S", "8d", 0.1517, 0.4341, 0.2694], ["S", "8d", 0.1673, 0.4949, 0.5144], ["S", "8d", 0.1915, 0.2087, 0.8861]], "relaxed_in": "r²SCAN", "starting_structure": "a measured one from the Crystallography Open Database"}, "values": {"band_gap_by_PBE0_in_eV": 4.12}, "notes_on_the_results": {"notes": ["Band gap (PBE0): 4.12 eV, indirect, from Γ to a point near k = (0.03, 0.27, 0.27). At their nearest, the two edges' k-points lie 0.21 Å⁻¹ apart. The least direct gap is 4.14 eV, at a point near k = (0, 0, 0.17). r²SCAN's own gap is 2.74 eV, and its least direct gap is 2.75 eV. Here k is in the reciprocal axes of the conventional cell."]}, "run_times": {"this_calculation": ["PBE0 single point with band energies (100 atoms, 2 k-points, bands at 2 k-points): 2.2 h on 32 vCPUs (Intel Xeon)."]}}